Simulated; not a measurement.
{"formula": "Ba2ScTaS6", "space_group": "R-3m", "property": "band gap under pressure", "method": {"name": "r²SCAN, from cells of slightly less and more volume with the shape and atoms relaxed, at 0 K", "program": "dft", "known_error": "In our tests of r²SCAN on nine mostly stiff crystals without moments, the gap's dE/d ln V was on average 1.0 eV from the measured one and its dE/dP 7 meV per GPa, though a soft crystal's error per GPa can be many times that."}, "notes": ["The slopes leave out spin–orbit coupling, which can change them."], "caution": "Some of these results are doubtful; see the notes after them.", "structure": {"cell": {"a": 6.947, "c": 35.265}, "sites": [["Ba", "6c", 0, 0, 0.1275], ["Ba", "6c", 0, 0, 0.292], ["Sc", "6c", 0, 0, 0.4127], ["Ta", "3a", 0, 0, 0], ["Ta", "3b", 0, 0, 0.5], ["S", "18h", 0.1629, 0.8371, 0.0398], ["S", "18h", 0.165, 0.835, 0.4591]], "relaxed_in": "r²SCAN", "starting_structure": "a calculated one from the Alexandria database"}, "values": {"gap_slope_with_pressure_meV_per_GPa": -47.6, "gap_slope_with_log_volume_eV": 2.78, "least_direct_gap_slope_with_log_volume_eV": 2.78, "hydrostatic_bulk_modulus_GPa": 58.4}, "ground_state": {"method": "r²SCAN", "program": "dft", "energy_above_hull_meV_per_atom": 39, "band_gap_eV": 0.44, "band_gap_with_spin_orbit_eV": 0.43, "magnetic_order": "none"}, "notes_on_the_results": {"notes": ["With 2% less and more volume (steps of 0.02 in ln V), and the shape and atoms relaxed, the pressure changes by +1.22 and −1.11 GPa, which is a bulk modulus of 58.4 GPa. Each 1% of volume changes a by 0.35% and c by 0.30%.", "The r²SCAN gap changes by −58 meV when squeezed and by +53 meV when stretched, so dE/d ln V is 2.78 eV and dE/dP is −47.6 meV per GPa.", "The gap stays direct, so the least direct gap has nearly the same slope.", "A small strain leads to a lower energy, so the structure may be unstable, and these results are for it with its symmetry kept.", "The remaining notes are on the crystal's structure and ground state.", "In r²SCAN, a gap as narrow as this crystal's is often half the real one, or less."]}, "run_times": {"this_property": ["r²SCAN relaxation in a fixed cell, 5 runs (20 atoms, 108 k-points): from 13 s (2 steps) to 21 s (5 steps) on 16 vCPUs (AMD EPYC), summing to 88 s.", "r²SCAN single point with band energies, 3 runs (20 atoms, 49 k-points, bands at 26 k-points): 8 to 9 s each on 16 vCPUs (AMD EPYC), summing to 26 s.", "Together these used 30 vCPU-minutes."]}}